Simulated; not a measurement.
{"formula": "WMoRh6", "space_group": "P-6m2", "property": "relaxed structure and formation energy", "method": {"name": "r²SCAN", "program": "dft", "known_error": "On alloys and other crystals with few anions or none in our tests, it missed measured formation enthalpies by 0.05 eV per atom and volumes by 1.5% on average. Its competing phases and elements may have used any of our builds. Put on one zero, their energies agreed within 0.13 meV per atom in nine of ten, but about one magnetic run in fifty ended in another state."}, "notes": ["A learned potential took the relaxation's first steps, and DFT finished it. No distortion of lower symmetry was looked for, except any that an order of spins or orbitals brings, so the crystal may be unstable against one.", "The values with spin–orbit coupling rest on a further run, with no atom moved. All the others leave it out.", "The hull is built from a list of measured and predicted phases of these elements, in the same method. Most of those were relaxed by a learned potential and then loosely by DFT, which in a few left the potential's cell as it was.", "In our tests the cohesive energies of 22 transition metals missed by 0.4 eV per atom on average, and a compound carries its elements' errors in proportion.", "The states at the Fermi level are averaged over about 0.1 eV.", "A label such as Rh1 counts that element's sites, in the structure's order.", "The formation energy is relative to bcc W, bcc Mo and fcc Rh.", "Our list of phases has no other structure of this formula, so none was compared."], "values": {"formation_energy_eV_per_atom": -0.271, "energy_above_hull_meV_per_atom": 0, "cohesive_energy_eV_per_atom": 6.05, "band_gap_eV": 0.0, "states_at_fermi_level_per_eV_per_atom": 0.81, "unenhanced_sommerfeld_coefficient_mJ_per_K2_per_mol_of_atoms": 1.91, "density_g_per_cm3": 13.28, "volume_Å3_per_atom": 14.02, "magnetic_order": "none", "formation_energy_with_spin_orbit_eV_per_atom": -0.267, "band_gap_with_spin_orbit_eV": 0.0, "states_at_fermi_level_with_spin_orbit_per_eV_per_atom": 0.81, "dimensions_of_bonding": 3, "is_polar": false, "nearest_neighbours_Å": {"Mo–Rh": 2.68, "W–Rh": 2.68}, "neighbours": {"W": "12 Rh (6 at 2.68 and 6 at 2.73 Å) [anticuboctahedron]", "Mo": "12 Rh (6 at 2.68 and 6 at 2.73 Å) [anticuboctahedron]", "Rh1": "2 Mo at 2.68 Å, 8 Rh (4 at 2.68, 2 at 2.72 and 2 at 2.74 Å) and 2 W at 2.73 Å [anticuboctahedron]", "Rh2": "2 W at 2.68 Å, 8 Rh (4 at 2.68 and 4 at 2.73 Å) and 2 Mo at 2.73 Å [anticuboctahedron]"}, "shortest_distances_of_other_pairs_Å": {"W–Mo": 3.83}, "lowest_mixture_of_other_formulas": [{"formula": "MoRh3", "space_group": "P6_3/mmc", "share_of_atoms": 0.5, "formation_energy_eV_per_atom": -0.262, "structure_is_from": "the Materials Project"}, {"formula": "WRh3", "space_group": "P6_3/mmc", "share_of_atoms": 0.5, "formation_energy_eV_per_atom": -0.28, "structure_is_from": "the Materials Project"}], "energy_above_that_mixture_meV_per_atom": -1}, "structure": {"cell": {"a": 5.462, "c": 4.341}, "sites": [["W", "1a", 0, 0, 0], ["Mo", "1d", "1/3", "2/3", 0.5], ["Rh", "3j", 0.4995, 0.5005, 0], ["Rh", "3k", 0.8333, 0.1667, 0.5]], "relaxed_in": "r²SCAN", "before_relaxation": {"source": "a calculated one from the Open Quantum Materials Database", "space_group": "P-6m2", "cell": {"a": 5.488, "c": 4.362}, "sites": [["W", "1a", 0, 0, 0], ["Mo", "1d", "1/3", "2/3", 0.5], ["Rh", "3j", 0.4995, 0.5005, 0], ["Rh", "3k", 0.8332, 0.1668, 0.5]]}}, "notes_on_the_results": {"notes": ["The relaxed crystal is itself among the listed phases, one from OQMD.", "No lower state came from starting with parallel or opposed spins."]}, "run_times": {"relaxation_and_ground_state": ["The learned potential PET-MAD, first guess at the structure, which DFT may not use (8 atoms): 13 s on 4 vCPUs (AMD EPYC).", "r²SCAN single point, 18 runs (8 atoms): from 9 s (392 k-points, light settings) to 28 s (392 k-points, spin-polarised, light settings) on 4 vCPUs (AMD EPYC), summing to 5.0 min.", "r²SCAN single point, 2 runs (16 atoms, spin-polarised, light settings): 14 s (196 k-points) and 21 s (192 k-points) on 16 vCPUs (AMD EPYC).", "r²SCAN relaxation (8 atoms, 441 k-points, 4 steps): 16 s on 4 vCPUs (AMD EPYC).", "r²SCAN single point with band energies (8 atoms, 441 k-points, bands at 166 k-points): 23 s on 4 vCPUs (AMD EPYC).", "r²SCAN single point with density of states (8 atoms, 189 k-points, 1,512-point k-mesh for the density of states): 19 s on 4 vCPUs (AMD EPYC).", "r²SCAN+SOC single point with density of states (8 atoms, 189 k-points, 1,512-point k-mesh for the density of states): 17 s on 16 vCPUs (AMD EPYC).", "Together these used 39 vCPU-minutes."]}}